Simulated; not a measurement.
{"material": "amorphous SiO₂/largely crystalline HfO₂ with an oxide layer of 75% Ba and 25% Ta", "family": "dipole layers between amorphous silica and largely crystalline hafnia", "design": {"dopant": "Ta", "codopant": "Ba", "share": 75}, "added_cations_1e14_per_cm2": {"Ba": 5.44, "Ta": 1.81}, "method": "Learned potentials made this structure. NEP89 quenched the two films, and PET-MAD relaxed them, and then, with every mass set to 25 u, melted the middle of the stack at 5000 K, held it at 3200 K for 4.5 ps, cooled it to 1400 K in 9 ps and then to 100 K, and relaxed it. r²SCAN at 500 eV (PAW, Γ point, dipole correction) then relaxed it for up to 12 steps, towards 0.12 eV/Å. Atoms tagged 0 stayed where the potentials put them, and those tagged 2 moved as one body. The undoped stacks' and crystalline oxides' values were calculated beforehand in the DFT code, with the same PAW files. A threshold shift is the vacuum step of a blank, which is the same stack with a layer of HfO₂, less this stack's.", "check_against_measurements": "This method missed its check: for six elements, differences between mean shifts were 0.32 V off, where 0.25 was allowed and predicting no change gives 0.44. That supports a large change's direction, and not its size. The other quantities are unchecked. No measured shift was compared for Ba.", "limits": "There is no silicon channel, gate metal or fixed charge, and the layer was put at the interface by hand. The potentials have no explicit long-range electrostatics. PET-MAD's energies favour large dipoles more than r²SCAN's do, so it probably exaggerates differences between layers. The slab's free faces can set its gap. The melt's height is fixed by an assumed volume for each oxide, which the added thickness mostly repeats.", "note": "This is one small glass. Its step scatters from glass to glass by 0.6 to 1.2 V, depending on the layer, so only the mean of many is a prediction. A state's shares are as the DFT code divides it among the atoms, and another division would give other shares.", "zero_of_the_shifts": "The blank only adds HfO₂ to HfO₂, which should shift nothing, yet its vacuum step lies 0.26 ± 0.05 V from that of the stack with no layer, for an unknown cause. So the zero of these shifts is unsure by about that much, and those from the blank were mostly more negative than the measured ones.", "threshold_shift_of_all_cells_V": {"mean": -1.09, "standard_error": 0.079, "cells": 127, "mean_from_the_stack_with_no_layer": -0.825}, "r2SCAN": {"vacuum_step_hafnia_less_silica_eV": -1.861, "slab_gap_eV": 3.704, "highest_filled_state_shares": {"O": 0.94, "Si": 0.04, "Hf": 0.0, "Ba": 0.03, "Ta": 0.0}, "lowest_empty_state_shares": {"O": 0.39, "Si": 0.01, "Hf": 0.31, "Ba": 0.01, "Ta": 0.27}, "threshold_shift_V": 0.172, "largest_force_left_eV_per_angstrom": 0.267, "dopants": {"Ba": {"effective_coordination_number": 4.79, "oxygen_bond_angstrom": 2.649, "share_of_its_oxygens_on_Si": 0.74, "share_of_its_oxygens_on_Hf": 0.26}, "Ta": {"effective_coordination_number": 4.25, "oxygen_bond_angstrom": 1.912, "share_of_its_oxygens_on_Si": 0.4, "share_of_its_oxygens_on_Hf": 0.4}}, "Si_O_Si_bridges": 39, "oxygens_on_one_Si": 18, "O_O_bonds": 0}, "structure_from_the_learned_potentials": {"cell_angstrom": [10.5, 10.5, 30.0], "elements": "O O O O O O O O O Si O O Si Si O Si Si Si O O O O O O O Si O O O O O Si O O O O O O O O O O Si Si Si O Si O O O Si O O O Si Si O O Si Si Si O Si O Si Si O O Si O Si Si O Hf O O O O O O O Hf Hf O O O Hf Hf O Hf O O O Hf Hf O Hf O O O Hf O O O O O O Hf O O O O Hf O O Hf O Hf Hf O O O O Hf O Hf O O O O O Hf O Hf Hf O Hf Hf O Hf O Hf O O Ba O O O O O Ba Ba O Ta Ba Ta O Ba O O O Ba O", "tags": "1001000100101011101011011101100011011110001100100000001011101111101100002221211212211121211222111111121212112122211111221221121112222212212221221111111111111111111", "positions_angstrom": [[2.192, 2.439, 10.304], [7.977, 2.748, 7.051], [0.426, 9.484, 7.633], [3.996, 8.594, 13.347], [2.584, 2.646, 5.923], [4.185, 0.449, 6.384], [9.515, 9.741, 5.446], [1.714, 5.786, 10.125], [2.039, 4.202, 7.949], [7.746, 1.691, 8.246], [9.213, 3.18, 13.354], [6.371, 1.012, 7.789], [3.241, 1.79, 9.247], [0.568, 9.525, 6.007], [4.175, 7.549, 18.611], [5.079, 4.325, 9.395], [0.199, 0.745, 15.93], [9.56, 9.828, 8.421], [6.524, 10.258, 10.611], [1.297, 8.131, 5.509], [8.407, 5.994, 10.402], [4.073, 0.553, 9.92], [8.597, 4.931, 5.809], [10.393, 9.848, 16.709], [7.551, 2.09, 9.844], [4.949, 3.018, 12.325], [0.085, 3.268, 6.421], [1.826, 0.68, 15.559], [5.069, 4.042, 11.026], [8.351, 9.051, 7.665], [9.152, 0.88, 8.251], [5.559, 10.349, 7.042], [6.581, 3.0, 17.069], [9.4, 0.579, 18.819], [2.138, 6.81, 7.685], [3.558, 6.365, 11.967], [9.708, 9.453, 9.941], [6.135, 1.891, 12.092], [1.821, 4.265, 12.272], [9.245, 4.48, 8.393], [2.243, 1.184, 8.076], [7.773, 6.522, 7.76], [2.025, 5.845, 11.73], [4.574, 7.668, 12.156], [9.147, 3.828, 6.885], [1.614, 5.299, 5.626], [7.729, 4.116, 17.286], [8.038, 7.598, 5.424], [1.598, 0.23, 5.674], [6.657, 4.666, 9.02], [1.607, 3.85, 6.431], [4.051, 5.562, 8.943], [10.165, 6.702, 6.789], [6.602, 9.758, 5.902], [7.233, 1.152, 11.135], [1.216, 6.734, 6.35], [3.488, 2.298, 12.511], [5.322, 3.871, 13.61], [5.091, 9.767, 9.864], [2.69, 1.112, 6.506], [2.899, 7.551, 17.536], [0.99, 6.72, 12.58], [9.711, 1.707, 13.064], [4.56, 8.513, 10.719], [2.022, 2.684, 11.885], [8.066, 5.465, 8.941], [4.38, 2.926, 8.824], [8.569, 0.889, 12.112], [8.619, 6.443, 6.388], [5.19, 9.317, 8.274], [2.451, 5.576, 8.698], [8.099, 9.102, 6.053], [5.484, 4.03, 22.759], [4.014, 7.531, 24.146], [2.719, 2.284, 24.521], [1.685, 7.38, 18.711], [5.161, 9.28, 24.572], [6.883, 5.822, 20.946], [6.583, 0.588, 19.0], [8.014, 4.032, 22.569], [7.081, 5.591, 17.727], [6.601, 5.78, 23.05], [1.35, 2.283, 23.047], [1.594, 2.239, 20.828], [1.276, 4.033, 18.955], [4.093, 0.193, 18.657], [1.351, 9.282, 23.044], [0.286, 5.821, 18.994], [10.412, 2.28, 24.573], [2.797, 0.551, 20.385], [8.291, 4.769, 15.873], [2.72, 9.285, 24.519], [2.718, 5.786, 24.52], [4.014, 0.53, 24.149], [8.074, 3.927, 20.493], [4.117, 9.243, 20.737], [2.898, 4.064, 20.321], [4.101, 5.882, 20.742], [6.369, 3.892, 19.452], [9.396, 7.0, 14.868], [5.553, 9.335, 19.374], [2.764, 7.532, 22.562], [1.554, 9.275, 20.69], [5.159, 5.78, 24.572], [9.35, 9.247, 20.484], [7.968, 5.783, 24.526], [6.95, 2.194, 21.023], [5.34, 2.283, 18.667], [0.234, 4.033, 22.76], [4.107, 4.448, 18.663], [0.235, 7.533, 22.759], [10.412, 9.282, 24.572], [9.265, 7.532, 24.152], [6.864, 9.374, 20.941], [1.499, 0.637, 18.737], [5.59, 5.778, 19.332], [2.908, 6.528, 16.334], [0.053, 9.457, 18.796], [4.013, 4.03, 24.15], [8.014, 0.532, 22.567], [9.295, 5.738, 20.323], [7.97, 2.284, 24.527], [8.016, 7.531, 22.568], [0.144, 2.267, 18.908], [1.572, 5.857, 20.836], [6.602, 2.282, 23.052], [7.275, 7.977, 16.286], [4.041, 2.286, 20.26], [3.911, 2.235, 17.15], [2.764, 0.532, 22.563], [5.486, 0.532, 22.76], [9.267, 0.531, 24.15], [0.235, 0.532, 22.756], [1.349, 5.784, 23.046], [2.903, 7.536, 20.522], [5.161, 2.281, 24.576], [6.602, 9.282, 23.049], [8.136, 0.606, 20.452], [5.488, 7.531, 22.759], [9.264, 4.031, 24.153], [7.97, 9.284, 24.525], [8.223, 7.55, 20.393], [2.762, 4.032, 22.565], [10.411, 5.782, 24.574], [1.782, 8.41, 14.48], [9.417, 2.376, 20.544], [10.385, 5.787, 17.103], [0.027, 2.119, 16.784], [9.912, 0.785, 14.448], [6.627, 7.643, 19.162], [4.608, 4.497, 15.903], [6.356, 9.274, 14.337], [9.39, 7.67, 18.463], [8.624, 6.769, 16.517], [7.449, 5.01, 12.658], [3.308, 0.451, 16.803], [8.882, 3.71, 18.415], [0.254, 4.489, 14.945], [6.101, 7.268, 12.55], [4.667, 10.435, 15.796], [0.769, 1.801, 12.456], [9.277, 7.96, 11.598], [2.626, 9.056, 17.048]]}, "structure_after_r2SCAN": {"cell_angstrom": [10.5, 10.5, 30.0], "elements": "O O O O O O O O O Si O O Si Si O Si Si Si O O O O O O O Si O O O O O Si O O O O O O O O O O Si Si Si O Si O O O Si O O O Si Si O O Si Si Si O Si O Si Si O O Si O Si Si O Hf O O O O O O O Hf Hf O O O Hf Hf O Hf O O O Hf Hf O Hf O O O Hf O O O O O O Hf O O O O Hf O O Hf O Hf Hf O O O O Hf O Hf O O O O O Hf O Hf Hf O Hf Hf O Hf O Hf O O Ba O O O O O Ba Ba O Ta Ba Ta O Ba O O O Ba O", "tags": "1001000100101011101011011101100011011110001100100000001011101111101100002221211212211121211222111111121212112122211111221221121112222212212221221111111111111111111", "positions_angstrom": [[2.242, 2.602, 10.212], [7.977, 2.748, 7.051], [0.426, 9.484, 7.633], [3.812, 8.861, 13.207], [2.584, 2.646, 5.923], [4.185, 0.449, 6.384], [9.515, 9.741, 5.446], [1.703, 5.815, 10.111], [2.039, 4.202, 7.949], [7.746, 1.691, 8.246], [9.183, 3.48, 13.0], [6.371, 1.012, 7.789], [3.253, 1.85, 9.196], [0.568, 9.525, 6.007], [3.89, 8.35, 18.009], [5.075, 4.317, 9.342], [0.046, 1.369, 15.568], [9.56, 9.828, 8.421], [6.488, 10.278, 10.58], [1.297, 8.131, 5.509], [8.386, 6.022, 10.386], [4.066, 0.614, 9.902], [8.597, 4.931, 5.809], [10.382, 10.492, 16.394], [7.455, 2.17, 9.787], [4.829, 3.011, 12.281], [0.085, 3.268, 6.421], [1.609, 1.485, 15.012], [4.986, 4.002, 10.962], [8.351, 9.051, 7.665], [9.152, 0.88, 8.251], [5.559, 10.349, 7.042], [6.271, 3.864, 16.444], [9.157, 1.409, 18.316], [2.138, 6.81, 7.685], [3.442, 6.478, 12.043], [9.74, 9.482, 9.943], [6.009, 1.868, 12.054], [1.811, 4.34, 12.27], [9.245, 4.48, 8.393], [2.243, 1.184, 8.076], [7.773, 6.522, 7.76], [1.928, 5.924, 11.716], [4.432, 7.814, 12.153], [9.147, 3.828, 6.885], [1.614, 5.299, 5.626], [7.425, 4.96, 16.665], [8.038, 7.598, 5.424], [1.598, 0.23, 5.674], [6.657, 4.666, 9.02], [1.607, 3.85, 6.431], [4.051, 5.562, 8.943], [10.165, 6.702, 6.789], [6.602, 9.758, 5.902], [7.123, 1.229, 11.049], [1.216, 6.734, 6.35], [3.377, 2.275, 12.453], [5.185, 3.909, 13.522], [5.038, 9.802, 9.833], [2.69, 1.112, 6.506], [2.622, 8.411, 16.933], [0.842, 6.761, 12.543], [9.601, 1.973, 12.785], [4.493, 8.546, 10.666], [1.967, 2.775, 11.786], [8.066, 5.465, 8.941], [4.409, 2.933, 8.708], [8.479, 1.04, 11.952], [8.619, 6.443, 6.388], [5.19, 9.317, 8.274], [2.451, 5.576, 8.698], [8.099, 9.102, 6.053], [5.159, 4.925, 22.148], [3.689, 8.426, 23.535], [2.394, 3.178, 23.91], [1.4, 8.401, 18.114], [4.836, 10.175, 23.961], [6.567, 6.689, 20.335], [6.323, 1.467, 18.362], [7.688, 4.927, 21.958], [6.777, 6.459, 17.044], [6.276, 6.675, 22.438], [1.025, 3.178, 22.435], [1.293, 3.156, 20.226], [0.94, 4.929, 18.332], [3.86, 1.1, 17.992], [1.026, 10.177, 22.433], [-0.014, 6.754, 18.441], [10.087, 3.175, 23.962], [2.567, 1.46, 19.787], [8.057, 5.553, 15.251], [2.394, 10.18, 23.908], [2.392, 6.681, 23.909], [3.689, 1.425, 23.538], [7.753, 4.799, 19.879], [3.808, 10.147, 20.059], [2.586, 4.952, 19.679], [3.802, 6.746, 20.149], [6.06, 4.779, 18.805], [8.96, 7.943, 14.255], [5.296, 10.216, 18.719], [2.439, 8.427, 21.95], [1.241, 10.13, 20.169], [4.834, 6.674, 23.96], [8.998, 10.128, 20.035], [7.643, 6.678, 23.914], [6.611, 3.081, 20.406], [5.05, 3.151, 18.006], [-0.091, 4.928, 22.148], [3.772, 5.339, 18.041], [-0.09, 8.428, 22.148], [10.087, 10.177, 23.961], [8.94, 8.427, 23.54], [6.511, 10.278, 20.326], [1.231, 1.474, 18.274], [5.276, 6.65, 18.712], [2.455, 7.287, 15.84], [-0.174, 10.272, 18.455], [3.688, 4.924, 23.538], [7.689, 1.427, 21.956], [8.998, 6.557, 19.759], [7.645, 3.179, 23.915], [7.69, 8.426, 21.956], [-0.123, 3.097, 18.402], [1.263, 6.783, 20.191], [6.276, 3.177, 22.44], [7.154, 8.988, 16.009], [3.736, 3.181, 19.621], [3.612, 3.128, 16.519], [2.439, 1.427, 21.952], [5.161, 1.427, 22.148], [8.942, 1.425, 23.539], [-0.09, 1.427, 22.144], [1.024, 6.678, 22.434], [2.641, 8.424, 19.918], [4.836, 3.176, 23.965], [6.277, 10.176, 22.438], [7.82, 1.485, 19.855], [5.163, 8.426, 22.147], [8.939, 4.926, 23.542], [7.645, 10.179, 23.913], [7.913, 8.402, 19.821], [2.436, 4.927, 21.954], [10.086, 6.677, 23.963], [1.418, 9.035, 13.932], [9.095, 3.262, 19.978], [10.093, 6.782, 16.504], [-0.208, 2.801, 16.298], [9.677, 1.131, 14.192], [6.327, 8.496, 18.584], [4.254, 5.421, 15.245], [6.203, 9.927, 13.917], [9.155, 8.499, 18.084], [8.348, 7.598, 15.942], [7.244, 5.104, 12.541], [3.2, 1.301, 16.09], [8.57, 4.572, 17.799], [0.118, 5.02, 14.635], [5.927, 7.41, 12.625], [4.603, 11.47, 15.072], [0.648, 1.906, 12.181], [8.831, 8.121, 11.552], [2.67, 9.87, 16.284]]}, "run_times": ["melt and quench of 2 cells with the learned potential PET-MAD, 64 runs (163 atoms): 2,052 to 5,131 s each on 4 vCPUs (AMD EPYC, Intel Xeon).", "r²SCAN relaxation, 128 runs (163 atoms): 124 to 1,197 s each on 16 vCPUs (AMD EPYC, Intel Xeon).", "HSE06 single point, 4 runs (163 atoms): 412 to 1,347 s each on 16 vCPUs (AMD EPYC, Intel Xeon)."]}